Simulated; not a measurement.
{"material": "amorphous Zn₃₅In₂₂Si₂₂Sn₂₁ oxide", "family": "amorphous oxide semiconductors", "design": {"base": "Zn", "second": "Si", "second_percent": 22, "third": "Sn", "third_percent": 21, "fourth": "In", "fourth_percent": 22}, "nominal_atomic_percent": {"In": 8.66, "O": 60.63, "Si": 8.66, "Sn": 8.27, "Zn": 13.78}, "method": "One cell of this glass, which learned potentials quenched from the melt and DFT then relaxed. One cell's values scatter about the glass's. Springs kept the hot anions from pairing. So fast a quench leaves more disorder than a real glass has, and the composition may really crystallise or unmix. VASP then calculated the cells in r²SCAN+rVV10 at one k-point, without spin. A cell counts as relaxed if no force is over 0.15 eV/Å. A learned potential proposes how the ions follow a strain or a field, and directions in which it slides are pinned. That can leave one cell's modulus a fifth too high. The moduli are Voigt's averages, an upper bound. Neighbours are counted within 1.32 times the cation's usual distance to its three nearest anions, and their means are over the cations. The mean bond length averages each kind of bond's median. The formation energy is from the elements' crystals and molecules, whose runs had their own cutoff and k-meshes, with no correction. The electrons' responses are plain r²SCAN's. ε∞ is from our DFT code, by perturbation theory on a 3×3×3 mesh, with the cells as VASP had relaxed them. The ions' part of κ is VASP's, with Born charges from a finite field at one k-point. The spectrum is VASP's, of independent electrons on a 3×3×3 mesh, with the empty bands raised by HSE06's shift. Tauc's line is fitted where α is 30,000 to 200,000 per cm, and no gap is given where it ends well below the cells' lowest transitions. The index is at 633 nm, from our DFT code's ε∞, with that spectrum's dispersion.", "check_against_measurements": {"summary": "Against measurements on dense films and bulk glasses of oxides and oxynitrides, this method's mean error, and its root-mean-square error in a change, were: density 1% low and 5% (45 cases); Young's modulus 18% low and 21% (29 cases); index 1% high and 3% (34 cases); dielectric constant κ 3% low and 37% (76 cases); Tauc gap 13% low and 23% (31 cases, and 1 with no value). Over amorphous materials of all sorts, they were 1% high and 2% for 50 bond lengths, and 1% high and 13% for 53 coordination numbers. No formation energy or thermal conductivity was compared. Those cases had ε∞ from VASP's finite field at one k-point, so the index and κ with our DFT code's ε∞ haven't been compared with measurements.", "properties": {"density": {"bar": "met", "least_change_taken_as_resolved": "12%"}, "Young's modulus": {"bar": "missed, with an error in a change of 21% (23% among films), against a bar of 11% and 64% for predicting no change", "least_change_taken_as_resolved": "26%"}, "refractive index": {"bar": "missed, with an error in a change of 4.1% among films, against a bar of 3.5% and 19% for predicting no change", "least_change_taken_as_resolved": "7%"}, "dielectric constant κ": {"bar": "missed, with an error in a change of 37% (45% among films), against a bar of 15% and 90% for predicting no change", "least_change_taken_as_resolved": "57%"}, "mean bond length": {"bar": "missed, with an error in a change of 2.7% among films, against a bar of 2% and 22% for predicting no change", "least_change_taken_as_resolved": "4%"}, "mean coordination number": {"bar": "missed, with an error in a change of 13% (15% among films), against a bar of 10% and 69% for predicting no change", "least_change_taken_as_resolved": "17%"}}}, "atoms_in_the_cell": {"In": 8, "O": 59, "Si": 9, "Sn": 8, "Zn": 13}, "density_g_per_cm3": 5.305, "youngs_modulus_gpa": 88.602, "mean_coordination": 4.816, "mean_bond_length_angstrom": 1.976, "formation_energy_ev_per_atom": -2.037, "static_dielectric_constant": 11.891, "refractive_index": 1.931, "bulk_modulus_gpa": 86.516, "shear_modulus_gpa": 33.326, "electronic_dielectric_constant": 3.606, "hse06_gap_between_levels_at_gamma_ev": 2.959, "failures": [], "structure_from_the_learned_potential": {"cubic_cell_side_angstrom": 10.711, "positions_angstrom": {"In": [[0.895, 2.376, 4.337], [9.247, 7.837, 2.85], [1.589, 8.25, 8.469], [2.408, 4.611, 10.545], [2.36, 5.02, 6.863], [3.373, 9.143, 0.62], [8.12, 0.417, 8.219], [5.05, 2.857, 8.617]], "O": [[9.313, 10.61, 1.268], [8.76, 1.998, 9.722], [5.124, 1.399, 5.394], [0.174, 9.898, 10.205], [7.341, 4.492, 4.556], [6.847, 1.25, 0.715], [4.868, 3.481, 4.149], [1.394, 4.396, 8.702], [9.269, 4.694, 9.869], [8.807, 7.418, 6.021], [8.166, 3.326, 1.465], [6.334, 9.638, 1.607], [3.591, 2.842, 10.304], [5.995, 7.86, 8.952], [2.448, 0.433, 0.458], [1.785, 10.11, 7.738], [0.57, 1.644, 8.291], [0.754, 2.548, 0.036], [3.661, 1.201, 8.11], [8.076, 1.356, 6.36], [1.105, 0.866, 5.813], [3.78, 5.806, 4.933], [9.485, 5.573, 2.371], [2.244, 3.558, 5.351], [9.908, 10.279, 7.331], [10.616, 7.157, 8.672], [4.666, 10.064, 9.917], [9.659, 9.452, 4.009], [0.806, 5.639, 0.723], [9.697, 4.061, 7.154], [0.61, 7.082, 2.991], [7.373, 0.568, 3.461], [7.396, 6.94, 3.016], [3.032, 6.991, 7.47], [3.398, 5.229, 1.805], [0.739, 6.155, 6.011], [0.42, 1.069, 2.813], [3.015, 2.441, 3.042], [9.543, 2.59, 4.339], [8.173, 9.623, 9.712], [6.586, 3.434, 9.938], [4.349, 5.501, 10.187], [5.796, 6.73, 6.182], [2.507, 8.752, 5.119], [6.086, 0.902, 8.418], [9.345, 7.976, 0.701], [7.34, 9.605, 6.651], [8.105, 6.337, 8.245], [4.49, 9.656, 7.161], [4.291, 4.278, 7.326], [2.733, 9.173, 2.5], [5.061, 1.17, 2.55], [1.117, 4.417, 3.094], [4.872, 7.473, 1.213], [2.7, 7.741, 10.073], [5.976, 5.033, 1.569], [4.875, 8.92, 4.202], [6.849, 3.875, 7.041], [3.276, 0.368, 4.283]], "Si": [[6.508, 0.463, 2.1], [4.345, 1.764, 3.998], [7.633, 2.561, 0.152], [4.748, 10.656, 8.401], [0.395, 5.607, 2.295], [3.366, 9.481, 3.913], [9.402, 9.486, 0.064], [4.726, 5.865, 1.031], [0.585, 0.383, 7.245]], "Sn": [[5.496, 4.756, 5.727], [3.089, 4.427, 3.656], [10.406, 3.272, 9.131], [8.377, 3.197, 5.803], [7.63, 4.914, 2.596], [9.829, 6.136, 7.16], [0.488, 0.734, 0.903], [7.082, 7.732, 7.273]], "Zn": [[1.231, 7.462, 4.724], [9.179, 9.345, 5.798], [6.368, 9.058, 10.431], [5.891, 8.083, 2.821], [3.147, 0.255, 6.279], [4.136, 7.827, 5.99], [9.315, 0.615, 3.392], [7.528, 4.685, 8.862], [10.009, 6.406, 10.371], [3.629, 1.843, 1.248], [4.271, 7.042, 8.984], [6.651, 0.301, 5.406], [2.272, 1.543, 9.446]]}}, "structure_relaxed_by_dft": {"cubic_cell_side_angstrom": 10.701, "positions_angstrom": {"In": [[0.902, 2.383, 4.322], [9.228, 7.839, 2.855], [1.575, 8.256, 8.468], [2.404, 4.606, 10.537], [2.352, 5.023, 6.858], [3.36, 9.127, 0.619], [8.119, 0.418, 8.215], [5.037, 2.86, 8.613]], "O": [[9.313, 10.598, 1.263], [8.754, 1.999, 9.715], [5.126, 1.406, 5.391], [0.19, 9.871, 10.198], [7.333, 4.481, 4.552], [6.847, 1.241, 0.714], [4.867, 3.486, 4.15], [1.393, 4.395, 8.696], [9.257, 4.688, 9.864], [8.795, 7.403, 5.99], [8.158, 3.313, 1.474], [6.338, 9.618, 1.611], [3.586, 2.84, 10.295], [5.993, 7.846, 8.946], [2.448, 0.427, 0.462], [1.796, 10.117, 7.733], [0.565, 1.642, 8.295], [0.747, 2.554, 0.051], [3.668, 1.204, 8.103], [8.083, 1.349, 6.353], [1.087, 0.886, 5.808], [3.778, 5.82, 4.915], [9.472, 5.558, 2.36], [2.245, 3.562, 5.347], [9.907, 10.251, 7.339], [10.594, 7.159, 8.653], [4.657, 10.044, 9.911], [9.665, 9.453, 4.003], [0.809, 5.637, 0.717], [9.688, 4.052, 7.15], [0.595, 7.082, 2.987], [7.372, 0.568, 3.464], [7.383, 6.93, 3.015], [3.01, 6.991, 7.461], [3.399, 5.222, 1.798], [0.731, 6.139, 5.99], [0.436, 1.064, 2.814], [3.021, 2.449, 3.035], [9.536, 2.606, 4.326], [8.173, 9.607, 9.698], [6.573, 3.427, 9.932], [4.344, 5.491, 10.163], [5.789, 6.714, 6.179], [2.493, 8.767, 5.129], [6.09, 0.901, 8.425], [9.326, 7.962, 0.708], [7.344, 9.597, 6.646], [8.094, 6.324, 8.223], [4.501, 9.645, 7.151], [4.282, 4.273, 7.311], [2.726, 9.152, 2.502], [5.062, 1.166, 2.544], [1.117, 4.422, 3.096], [4.868, 7.466, 1.202], [2.68, 7.723, 10.069], [5.975, 5.022, 1.561], [4.868, 8.922, 4.205], [6.842, 3.86, 7.039], [3.275, 0.382, 4.278]], "Si": [[6.509, 0.456, 2.1], [4.349, 1.768, 3.99], [7.624, 2.556, 0.153], [4.753, 10.643, 8.397], [0.389, 5.605, 2.288], [3.355, 9.482, 3.916], [9.401, 9.467, 0.061], [4.726, 5.856, 1.017], [0.582, 0.388, 7.242]], "Sn": [[5.493, 4.748, 5.725], [3.087, 4.433, 3.65], [10.401, 3.274, 9.129], [8.374, 3.192, 5.802], [7.622, 4.905, 2.598], [9.816, 6.13, 7.142], [0.49, 0.734, 0.905], [7.073, 7.725, 7.262]], "Zn": [[1.225, 7.469, 4.716], [9.186, 9.335, 5.793], [6.372, 9.042, 10.425], [5.874, 8.07, 2.822], [3.139, 0.265, 6.278], [4.126, 7.819, 5.987], [9.315, 0.633, 3.401], [7.524, 4.673, 8.853], [9.992, 6.404, 10.362], [3.633, 1.835, 1.244], [4.259, 7.048, 8.971], [6.636, 0.284, 5.407], [2.273, 1.533, 9.436]]}}, "run_times": ["r²SCAN response to a field in our DFT code, 4 runs (97 to 102 atoms): 25 to 31 s each on one H100."]}